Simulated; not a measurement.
{"formula": "RbGdSe2", "space_group": "R-3m", "property": "band gap and magnetic moments under pressure", "method": {"name": "r²SCAN+rVV10, from cells of slightly less and more volume with the shape and atoms relaxed, at 0 K", "program": "dft", "known_error": "In our tests of r²SCAN on nine mostly stiff crystals without moments, the gap's dE/d ln V was on average 1.0 eV from the measured one and its dE/dP 7 meV per GPa, though a soft crystal's error per GPa can be many times that, and those tests say nothing of a magnet's slopes."}, "notes": ["The remaining notes are on the crystal's structure and ground state.", "The gap in r²SCAN+rVV10 is typically 20 to 30% too narrow, by our tests.", "r²SCAN+rVV10 can choose the wrong magnetic order, or give one to a crystal that really has none."], "values": {"gap_slope_with_pressure_meV_per_GPa": -52.8, "gap_slope_with_log_volume_eV": 2.13, "least_direct_gap_slope_with_log_volume_eV": 1.68, "log_moment_slope_with_log_volume": 0.01, "hydrostatic_bulk_modulus_GPa": 40.4}, "structure": {"cell": {"a": 4.242, "c": 23.685}, "sites": [["Rb", "3a", 0, 0, 0], ["Gd", "3b", 0, 0, 0.5], ["Se", "6c", 0, 0, 0.233]], "relaxed_in": "r²SCAN+rVV10", "starting_structure": "a measured one from the Crystallography Open Database"}, "ground_state": {"method": "r²SCAN+rVV10", "program": "dft", "energy_above_hull_meV_per_atom": 0, "band_gap_eV": 2.28, "magnetic_order": "antiferromagnetic"}, "notes_on_the_results": {"notes": ["With 2% less and more volume (steps of 0.02 in ln V), and the shape and atoms relaxed, in the same magnetic order, the pressure changes by +0.84 and −0.77 GPa, which is a bulk modulus of 40.4 GPa. Each 1% of volume changes a by 0.32% and c by 0.36%.", "The r²SCAN+rVV10 gap changes by −44 meV when squeezed and by +42 meV when stretched, so dE/d ln V is 2.13 eV and dE/dP is −52.8 meV per GPa.", "The least direct gap changes by −34 meV when squeezed and by +33 meV when stretched, so its dE/d ln V is 1.68 eV and its dE/dP is −41.5 meV per GPa.", "The integral of the spin density's size, which is 1.79 μB per atom, changes by −0.02% when squeezed and by +0.02% when stretched, so d ln m/d ln V is 0.01."]}, "run_times": {"this_property": ["r²SCAN+rVV10 relaxation in a fixed cell, 7 runs (8 atoms, 160 k-points, spin-polarised): from 13 s (1 step) to 23 s (3 steps) on 16 vCPUs (AMD EPYC), summing to 2.1 min.", "r²SCAN+rVV10 single point with band energies, 3 runs (8 atoms, 160 k-points, bands at 44 k-points, spin-polarised): 10 to 13 s each on 16 vCPUs (AMD EPYC), summing to 36 s.", "Together these used 43 vCPU-minutes."]}}